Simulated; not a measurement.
{"material": "amorphous Nb₀.₉Nd₀.₁O₂.₄ on 4H-SiC", "family": "amorphous insulators on GaN and silicon carbide", "design": {"channel": "4H-SiC", "host": "Nb", "guest": "Nd", "share": 0.1, "nitrogen": 0}, "what": "one periodic stack of amorphous Nb₀.₉Nd₀.₁O₂.₄ and 4H-SiC(0001), with two interfaces", "formula": "Nb25Nd3C120H24O79Si120", "method": "Quenched from the melt with the learned potential PET-MAD, and partly relaxed in r²SCAN (our DFT code) with the channel's inner planes held. The barriers use this stack's line-up, HSE06 edges for the channel, and dielectric-dependent PBE0 edges for the vibrating glass. The channel is two mirrored halves, whose backs are capped with hydrogen and face each other across a gap.", "check_against_measurements": {"summary": "Barriers for holes were compared with 18 photoemission values from three groups, mostly of simple oxides on GaN. A change of insulator within one group's values was 0.63 eV off, against 1.03 eV for predicting no change, but among the metal oxides alone it was hardly better than predicting no change. Barriers for electrons failed the same check (1.6 eV off, no better than no change), and oxynitrides, the interface's own dipole and the other properties are unchecked.", "properties": {"barrier for holes": {"bar": "missed, with an error in a change of 0.63 eV, where 0.5 was allowed and predicting no change gives 1.03", "least_change_taken_as_resolved": "0.65 eV"}}, "failed": {"barrier for electrons": "an error in a change of 1.63 eV, against a bar of 0.50 and 1.60 for predicting no change"}}, "known_limit": "Against 12 measured cases on GaN and SiC, ten of this method's conduction edges were within about 0.8 eV, as often high as low. MgO's was about 3 eV too low, and that of an oxide of Al and Ti 1.5 eV too high. So a change in the barrier for electrons between insulators was no better than predicting none. Where our DFT code holds a lanthanide's 4f shell in the core, it uses pslibrary's PAW files with an added f projector. That projector was set by agreement with VASP, so a repeat in VASP isn't wholly independent.", "caveats": ["The learned potential treated Nd as La. DFT has Nd with its 4f shell in the core, so the edges leave out any 4f levels.", "By our own rule, a cell is partly crystallised if its cations' strongest Bragg peak is over half a perfect crystal's. Glassy ones have 0.15 to 0.4 of it, and some lie between.", "The hybrid's gaps of these glasses can miss those of real films by about 2 eV either way. Silica's is 9.9 eV against a measured 8.9 (Afanas'ev and Stesmans, 2000), and MgO's barriers on GaN are 2.3 eV for holes and 0.1 for electrons, against a measured 1.2 and 2.8 (Supardan and colleagues, 2019)."], "quench_ps": 13.8, "partly_crystallised": false, "strongest_bragg_peak_of_the_cations": 0.295, "barriers_ev": {"electrons": -0.35, "holes": 2.599}, "r2scan_gap_at_one_k_point_ev": 1.678, "largest_force_left_ev_angstrom": 0.15, "structure_from_learned_potential": {"lattice_angstrom": [[9.228, 5.328, 0.0], [-9.228, 5.328, 0.0], [0.0, 0.0, 48.638]], "sites_fractional": [["Si", 0.9928, 0.4999, 0.5651], ["Si", 0.1654, 0.8353, 0.5643], ["Si", 0.9945, 0.0033, 0.5642], ["Si", 0.1649, 0.3387, 0.5624], ["Si", 0.3361, 0.674, 0.5636], ["Si", 0.3316, 0.1702, 0.5643], ["Si", 0.4962, 0.4997, 0.5641], ["Si", 0.6683, 0.8349, 0.564], ["Si", 0.5014, 0.0004, 0.56], ["Si", 0.6641, 0.3315, 0.5631], ["Si", 0.8294, 0.663, 0.5643], ["Si", 0.8307, 0.1665, 0.5642], ["C", 0.1638, 0.6671, 0.5519], ["C", 0.3311, 0.0019, 0.5509], ["C", 0.1645, 0.1687, 0.5509], ["C", 0.3327, 0.5048, 0.5505], ["C", 0.5015, 0.8339, 0.5494], ["C", 0.4981, 0.3338, 0.5509], ["C", 0.6649, 0.6658, 0.5511], ["C", 0.8311, 0.0022, 0.5502], ["C", 0.6674, 0.1682, 0.5497], ["C", 0.83, 0.499, 0.5503], ["C", 0.9979, 0.8348, 0.5524], ["C", 0.9963, 0.3351, 0.5514], ["Si", 0.1658, 0.6664, 0.5123], ["Si", 0.3323, 0.0004, 0.5117], ["Si", 0.1662, 0.1669, 0.5119], ["Si", 0.3335, 0.5013, 0.5118], ["Si", 0.5005, 0.8328, 0.5112], ["Si", 0.4997, 0.3336, 0.5119], ["Si", 0.6663, 0.6662, 0.5122], ["Si", 0.8328, 0.0004, 0.5117], ["Si", 0.6675, 0.1672, 0.5113], ["Si", 0.8327, 0.4998, 0.5118], ["Si", 0.9995, 0.8335, 0.5124], ["Si", 0.9989, 0.3336, 0.5121], ["C", 0.1667, 0.5, 0.4988], ["C", 0.3333, 0.8333, 0.4988], ["C", 0.1667, 1.0, 0.4988], ["C", 0.3333, 0.3333, 0.4988], ["C", 0.5, 0.6667, 0.4988], ["C", 0.5, 0.1667, 0.4988], ["C", 0.6667, 0.5, 0.4988], ["C", 0.8333, 0.8333, 0.4988], ["C", 0.6667, 1.0, 0.4988], ["C", 0.8333, 0.3333, 0.4988], ["C", 0.0, 0.6667, 0.4988], ["C", 0.0, 0.1667, 0.4988], ["Si", 0.1667, 0.5, 0.4599], ["Si", 0.3333, 0.8333, 0.4599], ["Si", 0.1667, 1.0, 0.4599], ["Si", 0.3333, 0.3333, 0.4599], ["Si", 0.5, 0.6667, 0.4599], ["Si", 0.5, 0.1667, 0.4599], ["Si", 0.6667, 0.5, 0.4599], ["Si", 0.8333, 0.8333, 0.4599], ["Si", 0.6667, 1.0, 0.4599], ["Si", 0.8333, 0.3333, 0.4599], ["Si", 0.0, 0.6667, 0.4599], ["Si", 0.0, 0.1667, 0.4599], ["C", 0.1667, 0.6667, 0.4469], ["C", 0.3333, 0.0, 0.4469], ["C", 0.1667, 0.1667, 0.4469], ["C", 0.3333, 0.5, 0.4469], ["C", 0.5, 0.8333, 0.4469], ["C", 0.5, 0.3333, 0.4469], ["C", 0.6667, 0.6667, 0.4469], ["C", 0.8333, 0.0, 0.4469], ["C", 0.6667, 0.1667, 0.4469], ["C", 0.8333, 0.5, 0.4469], ["C", 0.0, 0.8333, 0.4469], ["C", 0.0, 0.3333, 0.4469], ["Si", 0.1667, 0.6667, 0.4081], ["Si", 0.3333, 0.0, 0.4081], ["Si", 0.1667, 0.1667, 0.4081], ["Si", 0.3333, 0.5, 0.4081], ["Si", 0.5, 0.8333, 0.4081], ["Si", 0.5, 0.3333, 0.4081], ["Si", 0.6667, 0.6667, 0.4081], ["Si", 0.8333, 0.0, 0.4081], ["Si", 0.6667, 0.1667, 0.4081], ["Si", 0.8333, 0.5, 0.4081], ["Si", 0.0, 0.8333, 0.4081], ["Si", 0.0, 0.3333, 0.4081], ["C", 1.0, 0.5, 0.3953], ["C", 0.1667, 0.8333, 0.3953], ["C", 0.0, 0.0, 0.3953], ["C", 0.1667, 0.3333, 0.3953], ["C", 0.3333, 0.6667, 0.3953], ["C", 0.3333, 0.1667, 0.3953], ["C", 0.5, 0.5, 0.3953], ["C", 0.6667, 0.8333, 0.3953], ["C", 0.5, 1.0, 0.3953], ["C", 0.6667, 0.3333, 0.3953], ["C", 0.8333, 0.6667, 0.3953], ["C", 0.8333, 0.1667, 0.3953], ["Si", 1.0, 0.5, 0.3564], ["Si", 0.1667, 0.8333, 0.3564], ["Si", 0.0, 0.0, 0.3564], ["Si", 0.1667, 0.3333, 0.3564], ["Si", 0.3333, 0.6667, 0.3564], ["Si", 0.3333, 0.1667, 0.3564], ["Si", 0.5, 0.5, 0.3564], ["Si", 0.6667, 0.8333, 0.3564], ["Si", 0.5, 1.0, 0.3564], ["Si", 0.6667, 0.3333, 0.3564], ["Si", 0.8333, 0.6667, 0.3564], ["Si", 0.8333, 0.1667, 0.3564], ["C", 0.1667, 0.6667, 0.3434], ["C", 0.3333, 0.0, 0.3434], ["C", 0.1667, 0.1667, 0.3434], ["C", 0.3333, 0.5, 0.3434], ["C", 0.5, 0.8333, 0.3434], ["C", 0.5, 0.3333, 0.3434], ["C", 0.6667, 0.6667, 0.3434], ["C", 0.8333, 0.0, 0.3434], ["C", 0.6667, 0.1667, 0.3434], ["C", 0.8333, 0.5, 0.3434], ["C", 0.0, 0.8333, 0.3434], ["C", 0.0, 0.3333, 0.3434], ["H", 0.1667, 0.6667, 0.3214], ["H", 0.3333, 0.0, 0.3214], ["H", 0.1667, 0.1667, 0.3214], ["H", 0.3333, 0.5, 0.3214], ["H", 0.5, 0.8333, 0.3214], ["H", 0.5, 0.3333, 0.3214], ["H", 0.6667, 0.6667, 0.3214], ["H", 0.8333, 0.0, 0.3214], ["H", 0.6667, 0.1667, 0.3214], ["H", 0.8333, 0.5, 0.3214], ["H", 0.0, 0.8333, 0.3214], ["H", 0.0, 0.3333, 0.3214], ["Si", 0.0022, 0.5039, 0.9981], ["Si", 0.1687, 0.8396, 0.0009], ["Si", 0.999, 0.9966, 0.9991], ["Si", 0.1727, 0.334, 0.9988], ["Si", 0.33, 0.6677, 0.9988], ["Si", 0.3342, 0.1682, 0.0028], ["Si", 0.5017, 0.4998, 0.0011], ["Si", 0.6683, 0.8402, 0.9987], ["Si", 0.5, 0.0048, 0.9996], ["Si", 0.6715, 0.3359, 0.9998], ["Si", 0.8372, 0.6703, 0.9998], ["Si", 0.8359, 0.1685, 0.9997], ["C", 0.1661, 0.6693, 0.0124], ["C", 0.3354, 0.0022, 0.0141], ["C", 0.165, 0.166, 0.0131], ["C", 0.3347, 0.5031, 0.0126], ["C", 0.4984, 0.8351, 0.0116], ["C", 0.5038, 0.3344, 0.0139], ["C", 0.6686, 0.6709, 0.0117], ["C", 0.8355, 0.0021, 0.0128], ["C", 0.6685, 0.1677, 0.0129], ["C", 0.8366, 0.5028, 0.0126], ["C", 0.0012, 0.8345, 0.0137], ["C", 0.0046, 0.3371, 0.0112], ["Si", 0.1661, 0.6667, 0.0514], ["Si", 0.3338, 0.0001, 0.0523], ["Si", 0.1655, 0.1664, 0.0517], ["Si", 0.3332, 0.5007, 0.0515], ["Si", 0.4996, 0.8335, 0.0511], ["Si", 0.5011, 0.3336, 0.0522], ["Si", 0.6673, 0.6679, 0.0512], ["Si", 0.8338, 0.0003, 0.0514], ["Si", 0.6668, 0.1666, 0.0516], ["Si", 0.8343, 0.5006, 0.0514], ["Si", 0.0001, 0.8335, 0.0519], ["Si", 0.001, 0.3342, 0.0509], ["C", 0.1667, 0.5, 0.0646], ["C", 0.3333, 0.8333, 0.0646], ["C", 0.1667, 1.0, 0.0646], ["C", 0.3333, 0.3333, 0.0646], ["C", 0.5, 0.6667, 0.0646], ["C", 0.5, 0.1667, 0.0646], ["C", 0.6667, 0.5, 0.0646], ["C", 0.8333, 0.8333, 0.0646], ["C", 0.6667, 1.0, 0.0646], ["C", 0.8333, 0.3333, 0.0646], ["C", 0.0, 0.6667, 0.0646], ["C", 0.0, 0.1667, 0.0646], ["Si", 0.1667, 0.5, 0.1035], ["Si", 0.3333, 0.8333, 0.1035], ["Si", 0.1667, 1.0, 0.1035], ["Si", 0.3333, 0.3333, 0.1035], ["Si", 0.5, 0.6667, 0.1035], ["Si", 0.5, 0.1667, 0.1035], ["Si", 0.6667, 0.5, 0.1035], ["Si", 0.8333, 0.8333, 0.1035], ["Si", 0.6667, 1.0, 0.1035], ["Si", 0.8333, 0.3333, 0.1035], ["Si", 0.0, 0.6667, 0.1035], ["Si", 0.0, 0.1667, 0.1035], ["C", 0.1667, 0.6667, 0.1165], ["C", 0.3333, 0.0, 0.1165], ["C", 0.1667, 0.1667, 0.1165], ["C", 0.3333, 0.5, 0.1165], ["C", 0.5, 0.8333, 0.1165], ["C", 0.5, 0.3333, 0.1165], ["C", 0.6667, 0.6667, 0.1165], ["C", 0.8333, 0.0, 0.1165], ["C", 0.6667, 0.1667, 0.1165], ["C", 0.8333, 0.5, 0.1165], ["C", 0.0, 0.8333, 0.1165], ["C", 0.0, 0.3333, 0.1165], ["Si", 0.1667, 0.6667, 0.1553], ["Si", 0.3333, 0.0, 0.1553], ["Si", 0.1667, 0.1667, 0.1553], ["Si", 0.3333, 0.5, 0.1553], ["Si", 0.5, 0.8333, 0.1553], ["Si", 0.5, 0.3333, 0.1553], ["Si", 0.6667, 0.6667, 0.1553], ["Si", 0.8333, 0.0, 0.1553], ["Si", 0.6667, 0.1667, 0.1553], ["Si", 0.8333, 0.5, 0.1553], ["Si", 0.0, 0.8333, 0.1553], ["Si", 0.0, 0.3333, 0.1553], ["C", 1.0, 0.5, 0.1681], ["C", 0.1667, 0.8333, 0.1681], ["C", 0.0, 0.0, 0.1681], ["C", 0.1667, 0.3333, 0.1681], ["C", 0.3333, 0.6667, 0.1681], ["C", 0.3333, 0.1667, 0.1681], ["C", 0.5, 0.5, 0.1681], ["C", 0.6667, 0.8333, 0.1681], ["C", 0.5, 1.0, 0.1681], ["C", 0.6667, 0.3333, 0.1681], ["C", 0.8333, 0.6667, 0.1681], ["C", 0.8333, 0.1667, 0.1681], ["Si", 1.0, 0.5, 0.2071], ["Si", 0.1667, 0.8333, 0.2071], ["Si", 0.0, 0.0, 0.2071], ["Si", 0.1667, 0.3333, 0.2071], ["Si", 0.3333, 0.6667, 0.2071], ["Si", 0.3333, 0.1667, 0.2071], ["Si", 0.5, 0.5, 0.2071], ["Si", 0.6667, 0.8333, 0.2071], ["Si", 0.5, 1.0, 0.2071], ["Si", 0.6667, 0.3333, 0.2071], ["Si", 0.8333, 0.6667, 0.2071], ["Si", 0.8333, 0.1667, 0.2071], ["C", 0.1667, 0.6667, 0.22], ["C", 0.3333, 0.0, 0.22], ["C", 0.1667, 0.1667, 0.22], ["C", 0.3333, 0.5, 0.22], ["C", 0.5, 0.8333, 0.22], ["C", 0.5, 0.3333, 0.22], ["C", 0.6667, 0.6667, 0.22], ["C", 0.8333, 0.0, 0.22], ["C", 0.6667, 0.1667, 0.22], ["C", 0.8333, 0.5, 0.22], ["C", 0.0, 0.8333, 0.22], ["C", 0.0, 0.3333, 0.22], ["H", 0.1667, 0.6667, 0.242], ["H", 0.3333, 0.0, 0.242], ["H", 0.1667, 0.1667, 0.242], ["H", 0.3333, 0.5, 0.242], ["H", 0.5, 0.8333, 0.242], ["H", 0.5, 0.3333, 0.242], ["H", 0.6667, 0.6667, 0.242], ["H", 0.8333, 0.0, 0.242], ["H", 0.6667, 0.1667, 0.242], ["H", 0.8333, 0.5, 0.242], ["H", 0.0, 0.8333, 0.242], ["H", 0.0, 0.3333, 0.242], ["Nb", 0.0949, 0.5108, 0.8747], ["O", 0.8268, 0.6432, 0.5976], ["O", 0.2718, 0.0029, 0.8688], ["O", 0.9772, 0.0121, 0.5973], ["O", 0.7184, 0.1838, 0.9192], ["Nb", 0.3174, 0.8982, 0.8454], ["O", 0.8209, 0.7635, 0.9102], ["O", 0.8526, 0.6833, 0.9664], ["O", 0.4915, 0.1771, 0.7746], ["Nb", 0.2644, 0.293, 0.6214], ["O", 0.1452, 0.9892, 0.921], ["O", 0.5158, 0.9355, 0.7502], ["O", 0.376, 0.7068, 0.7104], ["O", 0.7417, 0.4572, 0.9138], ["Nd", 0.5361, 0.6697, 0.6305], ["O", 0.9395, 0.843, 0.7027], ["O", 0.8389, 0.8722, 0.6483], ["O", 0.5407, 0.6403, 0.8723], ["O", 0.9844, 0.6183, 0.6504], ["O", 0.9101, 0.7753, 0.7598], ["O", 0.0061, 0.6184, 0.7279], ["O", 0.6786, 0.007, 0.6367], ["O", 0.6654, 0.3163, 0.5968], ["Nb", 0.6443, 0.1517, 0.6235], ["O", 0.7141, 0.5873, 0.6463], ["O", 0.8309, 0.1673, 0.9663], ["O", 0.2206, 0.2913, 0.9114], ["O", 0.9702, 0.4983, 0.5987], ["O", 0.9311, 0.3769, 0.8586], ["Nb", 0.963, 0.8205, 0.9377], ["Nd", 0.1498, 0.6114, 0.6855], ["Nb", 0.1803, 0.6441, 0.9345], ["O", 0.2013, 0.3316, 0.9655], ["Nb", 0.3768, 0.4677, 0.8849], ["O", 0.3045, 0.6608, 0.9651], ["Nd", 0.7664, 0.1313, 0.8442], ["O", 0.1813, 0.6995, 0.8568], ["O", 0.1696, 0.3515, 0.5962], ["Nb", 0.3821, 0.9755, 0.7754], ["O", 0.3234, 0.7453, 0.6485], ["Nb", 0.3546, 0.3324, 0.9429], ["O", 0.5071, 0.9985, 0.5937], ["Nb", 0.7849, 0.7144, 0.6782], ["O", 0.2684, 0.5939, 0.9065], ["O", 0.6645, 0.4892, 0.7464], ["Nb", 0.3358, 0.0124, 0.9411], ["O", 0.8168, 0.3692, 0.7602], ["Nb", 0.0659, 0.8114, 0.7262], ["O", 0.4492, 0.0496, 0.6381], ["Nb", 0.722, 0.6581, 0.7676], ["Nb", 0.7925, 0.4242, 0.7222], ["O", 0.6332, 0.7378, 0.6892], ["O", 0.5895, 0.9865, 0.6899], ["O", 0.6412, 0.7757, 0.7474], ["O", 0.2144, 0.445, 0.8618], ["Nb", 0.811, 0.3767, 0.9339], ["Nb", 0.8836, 0.0388, 0.6299], ["O", 0.0061, 0.51, 0.9639], ["Nb", 0.6776, 0.3473, 0.7857], ["O", 0.7135, 0.5293, 0.798], ["O", 0.6614, 0.2455, 0.7101], ["Nb", 0.6015, 0.8648, 0.7825], ["Nb", 0.6894, 0.8102, 0.8909], ["O", 0.488, 0.0164, 0.9656], ["O", 0.7347, 0.0276, 0.7988], ["O", 0.771, 0.5519, 0.6971], ["O", 0.1786, 0.8612, 0.9671], ["O", 0.6901, 0.3428, 0.9666], ["O", 0.7604, 0.9263, 0.862], ["O", 0.8066, 0.0579, 0.7212], ["O", 0.9289, 0.3782, 0.7025], ["O", 0.8933, 0.1528, 0.6644], ["O", 0.4723, 0.4923, 0.9192], ["O", 0.3269, 0.182, 0.5982], ["O", 0.1887, 0.8354, 0.6984], ["O", 0.9903, 0.972, 0.966], ["O", 0.3126, 0.852, 0.9225], ["O", 0.82, 0.1609, 0.5984], ["O", 0.8568, 0.0149, 0.9172], ["O", 0.4753, 0.4894, 0.5974], ["Nb", 0.7912, 0.1624, 0.6948], ["O", 0.1834, 0.8404, 0.5989], ["O", 0.5072, 0.9721, 0.851], ["Nb", 0.5593, 0.8468, 0.7155], ["O", 0.3556, 0.7075, 0.5972], ["O", 0.3738, 0.3089, 0.8697], ["O", 0.7038, 0.2711, 0.8161], ["O", 0.333, 0.1668, 0.9691], ["Nb", 0.3428, 0.8628, 0.62], ["Nb", 0.2087, 0.1277, 0.8878], ["O", 0.5802, 0.8665, 0.9119], ["O", 0.2874, 0.9601, 0.8103], ["O", 0.6725, 0.8675, 0.9657], ["Nb", 0.7222, 0.0204, 0.9372], ["O", 0.0981, 0.1597, 0.6391], ["O", 0.3563, 0.4321, 0.6471], ["O", 0.0101, 0.4637, 0.9127], ["O", 0.2235, 0.9212, 0.7533], ["O", 0.4047, 0.1913, 0.9218], ["O", 0.0614, 0.0954, 0.8684], ["Nb", 0.8421, 0.519, 0.626], ["O", 0.4905, 0.4721, 0.9683], ["O", 0.0376, 0.705, 0.925], ["O", 0.4231, 0.8356, 0.7969], ["O", 0.7539, 0.3204, 0.6447], ["O", 0.675, 0.8343, 0.5972], ["O", 0.6366, 0.7232, 0.7971]]}, "structure_after_r2scan": {"lattice_angstrom": [[9.228, 5.328, 0.0], [-9.228, 5.328, 0.0], [0.0, 0.0, 48.638]], "sites_fractional": [["Si", 0.9944, 0.4979, 0.5645], ["Si", 0.1668, 0.8335, 0.5641], ["Si", 0.9951, 0.9997, 0.5635], ["Si", 0.1644, 0.3358, 0.5622], ["Si", 0.3375, 0.6717, 0.5634], ["Si", 0.3317, 0.169, 0.5642], ["Si", 0.4967, 0.4983, 0.564], ["Si", 0.6702, 0.8338, 0.5642], ["Si", 0.501, 0.9985, 0.5601], ["Si", 0.6645, 0.3298, 0.5632], ["Si", 0.8303, 0.661, 0.5641], ["Si", 0.8302, 0.1632, 0.5641], ["C", 0.1652, 0.6655, 0.5519], ["C", 0.3316, 0.0008, 0.5509], ["C", 0.1645, 0.1667, 0.5508], ["C", 0.3324, 0.5023, 0.5505], ["C", 0.5028, 0.8328, 0.5495], ["C", 0.4989, 0.3326, 0.551], ["C", 0.6657, 0.6648, 0.5513], ["C", 0.8318, 0.0001, 0.55], ["C", 0.6671, 0.1663, 0.5498], ["C", 0.8307, 0.4971, 0.5502], ["C", 0.9989, 0.8322, 0.5521], ["C", 0.996, 0.3325, 0.5513], ["Si", 0.1661, 0.6661, 0.5122], ["Si", 0.3324, 0.0003, 0.5117], ["Si", 0.1662, 0.1665, 0.5119], ["Si", 0.3335, 0.5009, 0.5117], ["Si", 0.501, 0.8326, 0.5113], ["Si", 0.5, 0.3333, 0.512], ["Si", 0.6664, 0.6661, 0.5122], ["Si", 0.8327, 0.0001, 0.5117], ["Si", 0.6674, 0.1669, 0.5113], ["Si", 0.8327, 0.4993, 0.5117], ["Si", 0.9998, 0.8329, 0.5123], ["Si", 0.9987, 0.333, 0.512], ["C", 0.1667, 0.5, 0.4988], ["C", 0.3333, 0.8333, 0.4988], ["C", 0.1667, 1.0, 0.4988], ["C", 0.3333, 0.3333, 0.4988], ["C", 0.5, 0.6667, 0.4988], ["C", 0.5, 0.1667, 0.4988], ["C", 0.6667, 0.5, 0.4988], ["C", 0.8333, 0.8333, 0.4988], ["C", 0.6667, 1.0, 0.4988], ["C", 0.8333, 0.3333, 0.4988], ["C", 0.0, 0.6667, 0.4988], ["C", 0.0, 0.1667, 0.4988], ["Si", 0.1667, 0.5, 0.4599], ["Si", 0.3333, 0.8333, 0.4599], ["Si", 0.1667, 1.0, 0.4599], ["Si", 0.3333, 0.3333, 0.4599], ["Si", 0.5, 0.6667, 0.4599], ["Si", 0.5, 0.1667, 0.4599], ["Si", 0.6667, 0.5, 0.4599], ["Si", 0.8333, 0.8333, 0.4599], ["Si", 0.6667, 1.0, 0.4599], ["Si", 0.8333, 0.3333, 0.4599], ["Si", 0.0, 0.6667, 0.4599], ["Si", 0.0, 0.1667, 0.4599], ["C", 0.1667, 0.6667, 0.4469], ["C", 0.3333, 0.0, 0.4469], ["C", 0.1667, 0.1667, 0.4469], ["C", 0.3333, 0.5, 0.4469], ["C", 0.5, 0.8333, 0.4469], ["C", 0.5, 0.3333, 0.4469], ["C", 0.6667, 0.6667, 0.4469], ["C", 0.8333, 0.0, 0.4469], ["C", 0.6667, 0.1667, 0.4469], ["C", 0.8333, 0.5, 0.4469], ["C", 0.0, 0.8333, 0.4469], ["C", 0.0, 0.3333, 0.4469], ["Si", 0.1667, 0.6667, 0.4081], ["Si", 0.3333, 0.0, 0.4081], ["Si", 0.1667, 0.1667, 0.4081], ["Si", 0.3333, 0.5, 0.4081], ["Si", 0.5, 0.8333, 0.4081], ["Si", 0.5, 0.3333, 0.4081], ["Si", 0.6667, 0.6667, 0.4081], ["Si", 0.8333, 0.0, 0.4081], ["Si", 0.6667, 0.1667, 0.4081], ["Si", 0.8333, 0.5, 0.4081], ["Si", 0.0, 0.8333, 0.4081], ["Si", 0.0, 0.3333, 0.4081], ["C", 1.0, 0.5, 0.3953], ["C", 0.1667, 0.8333, 0.3953], ["C", 0.0, 0.0, 0.3953], ["C", 0.1667, 0.3333, 0.3953], ["C", 0.3333, 0.6667, 0.3953], ["C", 0.3333, 0.1667, 0.3953], ["C", 0.5, 0.5, 0.3953], ["C", 0.6667, 0.8333, 0.3953], ["C", 0.5, 1.0, 0.3953], ["C", 0.6667, 0.3333, 0.3953], ["C", 0.8333, 0.6667, 0.3953], ["C", 0.8333, 0.1667, 0.3953], ["Si", 1.0, 0.5, 0.3564], ["Si", 0.1667, 0.8333, 0.3564], ["Si", 0.0, 0.0, 0.3564], ["Si", 0.1667, 0.3333, 0.3564], ["Si", 0.3333, 0.6667, 0.3564], ["Si", 0.3333, 0.1667, 0.3564], ["Si", 0.5, 0.5, 0.3564], ["Si", 0.6667, 0.8333, 0.3564], ["Si", 0.5, 1.0, 0.3564], ["Si", 0.6667, 0.3333, 0.3564], ["Si", 0.8333, 0.6667, 0.3564], ["Si", 0.8333, 0.1667, 0.3564], ["C", 0.1667, 0.6667, 0.3434], ["C", 0.3333, 0.0, 0.3434], ["C", 0.1667, 0.1667, 0.3434], ["C", 0.3333, 0.5, 0.3434], ["C", 0.5, 0.8333, 0.3434], ["C", 0.5, 0.3333, 0.3434], ["C", 0.6667, 0.6667, 0.3434], ["C", 0.8333, 0.0, 0.3434], ["C", 0.6667, 0.1667, 0.3434], ["C", 0.8333, 0.5, 0.3434], ["C", 0.0, 0.8333, 0.3434], ["C", 0.0, 0.3333, 0.3434], ["H", 0.1667, 0.6667, 0.3214], ["H", 0.3333, 0.0, 0.3214], ["H", 0.1667, 0.1667, 0.3214], ["H", 0.3333, 0.5, 0.3214], ["H", 0.5, 0.8333, 0.3214], ["H", 0.5, 0.3333, 0.3214], ["H", 0.6667, 0.6667, 0.3214], ["H", 0.8333, 0.0, 0.3214], ["H", 0.6667, 0.1667, 0.3214], ["H", 0.8333, 0.5, 0.3214], ["H", 0.0, 0.8333, 0.3214], ["H", 0.0, 0.3333, 0.3214], ["Si", 0.0013, 0.5009, 0.9984], ["Si", 0.1676, 0.8371, 0.001], ["Si", 0.9981, 0.9939, 0.9993], ["Si", 0.1714, 0.3317, 0.9991], ["Si", 0.3296, 0.6656, 0.9991], ["Si", 0.3335, 0.166, 0.0028], ["Si", 0.5005, 0.4973, 0.0011], ["Si", 0.6673, 0.8376, 0.9989], ["Si", 0.4996, 0.0024, 1.0], ["Si", 0.6707, 0.3337, 1.0], ["Si", 0.8363, 0.6671, 0.0003], ["Si", 0.8349, 0.166, 0.9998], ["C", 0.1656, 0.6675, 0.0123], ["C", 0.3345, 0.0003, 0.014], ["C", 0.1644, 0.1639, 0.0129], ["C", 0.3339, 0.5011, 0.0125], ["C", 0.4979, 0.8329, 0.0117], ["C", 0.503, 0.3324, 0.0137], ["C", 0.6676, 0.6684, 0.0116], ["C", 0.8349, 0.0001, 0.0127], ["C", 0.668, 0.1659, 0.0128], ["C", 0.8357, 0.5003, 0.0127], ["C", 0.0005, 0.8323, 0.0138], ["C", 0.0036, 0.3345, 0.0112], ["Si", 0.1659, 0.6665, 0.0514], ["Si", 0.3336, 0.9998, 0.0523], ["Si", 0.1652, 0.1658, 0.0517], ["Si", 0.3331, 0.5003, 0.0515], ["Si", 0.4994, 0.8331, 0.0512], ["Si", 0.501, 0.3331, 0.0521], ["Si", 0.6669, 0.6673, 0.0512], ["Si", 0.8337, 0.9999, 0.0514], ["Si", 0.6666, 0.1662, 0.0516], ["Si", 0.8341, 0.5001, 0.0515], ["Si", 0.0, 0.8331, 0.052], ["Si", 0.0009, 0.3336, 0.051], ["C", 0.1667, 0.5, 0.0646], ["C", 0.3333, 0.8333, 0.0646], ["C", 0.1667, 1.0, 0.0646], ["C", 0.3333, 0.3333, 0.0646], ["C", 0.5, 0.6667, 0.0646], ["C", 0.5, 0.1667, 0.0646], ["C", 0.6667, 0.5, 0.0646], ["C", 0.8333, 0.8333, 0.0646], ["C", 0.6667, 1.0, 0.0646], ["C", 0.8333, 0.3333, 0.0646], ["C", 0.0, 0.6667, 0.0646], ["C", 0.0, 0.1667, 0.0646], ["Si", 0.1667, 0.5, 0.1035], ["Si", 0.3333, 0.8333, 0.1035], ["Si", 0.1667, 1.0, 0.1035], ["Si", 0.3333, 0.3333, 0.1035], ["Si", 0.5, 0.6667, 0.1035], ["Si", 0.5, 0.1667, 0.1035], ["Si", 0.6667, 0.5, 0.1035], ["Si", 0.8333, 0.8333, 0.1035], ["Si", 0.6667, 1.0, 0.1035], ["Si", 0.8333, 0.3333, 0.1035], ["Si", 0.0, 0.6667, 0.1035], ["Si", 0.0, 0.1667, 0.1035], ["C", 0.1667, 0.6667, 0.1165], ["C", 0.3333, 0.0, 0.1165], ["C", 0.1667, 0.1667, 0.1165], ["C", 0.3333, 0.5, 0.1165], ["C", 0.5, 0.8333, 0.1165], ["C", 0.5, 0.3333, 0.1165], ["C", 0.6667, 0.6667, 0.1165], ["C", 0.8333, 0.0, 0.1165], ["C", 0.6667, 0.1667, 0.1165], ["C", 0.8333, 0.5, 0.1165], ["C", 0.0, 0.8333, 0.1165], ["C", 0.0, 0.3333, 0.1165], ["Si", 0.1667, 0.6667, 0.1553], ["Si", 0.3333, 0.0, 0.1553], ["Si", 0.1667, 0.1667, 0.1553], ["Si", 0.3333, 0.5, 0.1553], ["Si", 0.5, 0.8333, 0.1553], ["Si", 0.5, 0.3333, 0.1553], ["Si", 0.6667, 0.6667, 0.1553], ["Si", 0.8333, 0.0, 0.1553], ["Si", 0.6667, 0.1667, 0.1553], ["Si", 0.8333, 0.5, 0.1553], ["Si", 0.0, 0.8333, 0.1553], ["Si", 0.0, 0.3333, 0.1553], ["C", 1.0, 0.5, 0.1681], ["C", 0.1667, 0.8333, 0.1681], ["C", 0.0, 0.0, 0.1681], ["C", 0.1667, 0.3333, 0.1681], ["C", 0.3333, 0.6667, 0.1681], ["C", 0.3333, 0.1667, 0.1681], ["C", 0.5, 0.5, 0.1681], ["C", 0.6667, 0.8333, 0.1681], ["C", 0.5, 1.0, 0.1681], ["C", 0.6667, 0.3333, 0.1681], ["C", 0.8333, 0.6667, 0.1681], ["C", 0.8333, 0.1667, 0.1681], ["Si", 1.0, 0.5, 0.2071], ["Si", 0.1667, 0.8333, 0.2071], ["Si", 0.0, 0.0, 0.2071], ["Si", 0.1667, 0.3333, 0.2071], ["Si", 0.3333, 0.6667, 0.2071], ["Si", 0.3333, 0.1667, 0.2071], ["Si", 0.5, 0.5, 0.2071], ["Si", 0.6667, 0.8333, 0.2071], ["Si", 0.5, 1.0, 0.2071], ["Si", 0.6667, 0.3333, 0.2071], ["Si", 0.8333, 0.6667, 0.2071], ["Si", 0.8333, 0.1667, 0.2071], ["C", 0.1667, 0.6667, 0.22], ["C", 0.3333, 0.0, 0.22], ["C", 0.1667, 0.1667, 0.22], ["C", 0.3333, 0.5, 0.22], ["C", 0.5, 0.8333, 0.22], ["C", 0.5, 0.3333, 0.22], ["C", 0.6667, 0.6667, 0.22], ["C", 0.8333, 0.0, 0.22], ["C", 0.6667, 0.1667, 0.22], ["C", 0.8333, 0.5, 0.22], ["C", 0.0, 0.8333, 0.22], ["C", 0.0, 0.3333, 0.22], ["H", 0.1667, 0.6667, 0.242], ["H", 0.3333, 0.0, 0.242], ["H", 0.1667, 0.1667, 0.242], ["H", 0.3333, 0.5, 0.242], ["H", 0.5, 0.8333, 0.242], ["H", 0.5, 0.3333, 0.242], ["H", 0.6667, 0.6667, 0.242], ["H", 0.8333, 0.0, 0.242], ["H", 0.6667, 0.1667, 0.242], ["H", 0.8333, 0.5, 0.242], ["H", 0.0, 0.8333, 0.242], ["H", 0.0, 0.3333, 0.242], ["Nb", 0.0897, 0.4908, 0.8755], ["O", 0.8289, 0.639, 0.5975], ["O", 0.2706, 0.9894, 0.8681], ["O", 0.977, 0.9993, 0.5967], ["O", 0.7169, 0.1746, 0.9194], ["Nb", 0.3141, 0.8782, 0.8465], ["O", 0.823, 0.7548, 0.9113], ["O", 0.8528, 0.6765, 0.9667], ["O", 0.4984, 0.1371, 0.7737], ["Nb", 0.257, 0.2852, 0.6213], ["O", 0.1447, 0.9805, 0.9207], ["O", 0.5101, 0.889, 0.7506], ["O", 0.3589, 0.663, 0.7087], ["O", 0.7461, 0.4488, 0.9138], ["Nd", 0.5333, 0.6584, 0.6302], ["O", 0.937, 0.8081, 0.7], ["O", 0.8226, 0.8439, 0.6468], ["O", 0.5426, 0.6292, 0.8726], ["O", 0.9722, 0.6072, 0.651], ["O", 0.9048, 0.7359, 0.7575], ["O", 0.0061, 0.5929, 0.7236], ["O", 0.667, 0.9906, 0.6366], ["O", 0.669, 0.3162, 0.5971], ["Nb", 0.6426, 0.1422, 0.6237], ["O", 0.6982, 0.5592, 0.6444], ["O", 0.8308, 0.1635, 0.9662], ["O", 0.2205, 0.2803, 0.911], ["O", 0.9735, 0.494, 0.5984], ["O", 0.9277, 0.347, 0.8601], ["Nb", 0.966, 0.814, 0.9388], ["Nd", 0.1436, 0.5916, 0.6828], ["Nb", 0.1808, 0.6362, 0.9347], ["O", 0.1988, 0.3283, 0.9654], ["Nb", 0.3793, 0.4551, 0.8846], ["O", 0.3049, 0.6566, 0.9652], ["Nd", 0.7607, 0.1068, 0.8451], ["O", 0.1785, 0.681, 0.8574], ["O", 0.1651, 0.3448, 0.596], ["Nb", 0.3778, 0.9369, 0.7757], ["O", 0.3199, 0.734, 0.6483], ["Nb", 0.3508, 0.3263, 0.9437], ["O", 0.5048, 0.9946, 0.5937], ["Nb", 0.7777, 0.6798, 0.6763], ["O", 0.2662, 0.5825, 0.9069], ["O", 0.6586, 0.4483, 0.7454], ["Nb", 0.3375, 0.0062, 0.9412], ["O", 0.8267, 0.3444, 0.7569], ["Nb", 0.0681, 0.7871, 0.724], ["O", 0.4485, 0.0427, 0.6385], ["Nb", 0.7187, 0.6177, 0.7664], ["Nb", 0.795, 0.3956, 0.7193], ["O", 0.6243, 0.6984, 0.6885], ["O", 0.6034, 0.9479, 0.6931], ["O", 0.634, 0.7344, 0.7468], ["O", 0.2134, 0.4297, 0.8627], ["Nb", 0.8108, 0.3672, 0.9348], ["Nb", 0.8695, 0.011, 0.628], ["O", 0.0044, 0.5029, 0.964], ["Nb", 0.6861, 0.3138, 0.7829], ["O", 0.7198, 0.4929, 0.7963], ["O", 0.6665, 0.2124, 0.7088], ["Nb", 0.5942, 0.8226, 0.7836], ["Nb", 0.6911, 0.798, 0.8919], ["O", 0.487, 0.0117, 0.9658], ["O", 0.725, 0.9828, 0.8006], ["O", 0.7569, 0.5162, 0.6956], ["O", 0.1757, 0.858, 0.967], ["O", 0.6874, 0.3383, 0.9667], ["O", 0.765, 0.9103, 0.8625], ["O", 0.8552, 0.0663, 0.7219], ["O", 0.932, 0.3569, 0.6988], ["O", 0.888, 0.1208, 0.6627], ["O", 0.4711, 0.4817, 0.919], ["O", 0.326, 0.1806, 0.598], ["O", 0.1962, 0.8185, 0.6971], ["O", 0.9892, 0.9667, 0.966], ["O", 0.3138, 0.8459, 0.9225], ["O", 0.8163, 0.1506, 0.5983], ["O", 0.8594, 0.0074, 0.9174], ["O", 0.4776, 0.4901, 0.5973], ["Nb", 0.8022, 0.1351, 0.695], ["O", 0.1864, 0.8363, 0.5988], ["O", 0.5066, 0.9556, 0.8509], ["Nb", 0.543, 0.7934, 0.7161], ["O", 0.3594, 0.7026, 0.5973], ["O", 0.3775, 0.2962, 0.8697], ["O", 0.7281, 0.244, 0.8122], ["O", 0.3316, 0.1632, 0.9688], ["Nb", 0.3433, 0.8552, 0.6199], ["Nb", 0.2097, 0.117, 0.8879], ["O", 0.5828, 0.859, 0.9117], ["O", 0.2866, 0.9306, 0.81], ["O", 0.6717, 0.8627, 0.9657], ["Nb", 0.7249, 0.014, 0.9374], ["O", 0.0928, 0.1445, 0.6376], ["O", 0.3449, 0.4308, 0.6466], ["O", 0.009, 0.4513, 0.9132], ["O", 0.2213, 0.883, 0.753], ["O", 0.4051, 0.181, 0.9215], ["O", 0.0651, 0.0876, 0.868], ["Nb", 0.8394, 0.5065, 0.6242], ["O", 0.4882, 0.4693, 0.9681], ["O", 0.0398, 0.6965, 0.9255], ["O", 0.4165, 0.7965, 0.7974], ["O", 0.7585, 0.3115, 0.6439], ["O", 0.6821, 0.835, 0.5977], ["O", 0.6316, 0.6793, 0.7962]]}, "definitions": "The barrier for holes is the channel's valence edge less the insulator's, and that for electrons is the insulator's conduction edge less the channel's. By our own rule, the glass's valence edge passes over one filled level for every 20 anions, which in oxides usually puts it 0.2 to 0.7 eV under the highest, and with nitrogen can put it further. Its conduction edge passes over up to as many empty levels that are spread over fewer than ten atoms.", "run_times": ["r²SCAN and HSE06 on the channel's crystal in our DFT code (8 atoms): 8 s on 16 vCPUs (Intel Xeon).", "melt, quench and vibrations of the glass with PET-MAD, 6 runs (102 atoms): 1,834 to 2,018 s each on 4 vCPUs (AMD EPYC).", "r²SCAN relaxation of the glass in our DFT code, 6 runs (102 atoms): 202 to 1,557 s each on 16 vCPUs (AMD EPYC, Intel Xeon).", "levels of the glass in our DFT code, once with HSE06 and twice with dielectric-dependent PBE0, 6 runs (102 atoms): 469 to 1,595 s each on 16 vCPUs (AMD EPYC, Intel Xeon).", "melt and quench of the insulator on the channel with PET-MAD, 10 runs (275 atoms): 1,355 to 1,868 s each on 16 vCPUs (AMD EPYC).", "r²SCAN relaxation of the stack in our DFT code, 10 runs (371 atoms): 282 to 1,020 s each on 16 vCPUs (AMD EPYC, Intel Xeon)."]}